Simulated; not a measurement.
{"formula": "IrCuZn2", "space_group": "P4/mmm", "property": "electric field gradients and quadrupole couplings", "method": {"name": "r²SCAN", "program": "dft", "known_error": "These runs use's own PAW data, which differ from the ground state's."}, "notes": ["The gradients are for atoms at rest. Vzz is the tensor's principal value of largest size. A coupling is the size of eQVzz/h, for the isotope's tabulated quadrupole moment Q (Stone, IAEA, INDC(NDS)-0833, 2021).", "Spin–orbit coupling is left out, which can move the gradients at and beside Ir. In our tests it moved some heavy elements' by next to nothing, and Bi's in Bi₂Se₃ by over half."], "caution": "Some of these results are doubtful; see the notes after them.", "structure": {"cell": {"a": 3.824, "c": 3.563}, "sites": [["Ir", "1a", 0, 0, 0], ["Cu", "1c", 0.5, 0.5, 0], ["Zn", "2e", 0, 0.5, 0.5]], "relaxed_in": "r²SCAN", "starting_structure": "a calculated one from the Alexandria database"}, "values": {"sites": {"Ir": {"Vzz_1e21_V_per_m2": 8.85, "asymmetry": 0.0, "Vzz_axis": "along c", "isotope": "191Ir", "quadrupole_coupling_size_MHz": 175, "highest_NQR_line_MHz": 87.3}, "Cu": {"Vzz_1e21_V_per_m2": 5.89, "asymmetry": 0.0, "isotope": "63Cu", "quadrupole_coupling_size_MHz": 31.3, "highest_NQR_line_MHz": 15.7}, "Zn": {"Vzz_1e21_V_per_m2": 6.32, "asymmetry": 0.09, "isotope": "67Zn", "quadrupole_coupling_size_MHz": 18.6, "highest_NQR_line_MHz": 5.58}}}, "ground_state": {"method": "r²SCAN", "program": "dft", "energy_above_hull_meV_per_atom": 0, "magnetic_order": "none"}, "notes_on_the_results": {"notes": ["By Löwdin's projections in the DFT code, Ir's d orbitals hold 8.61 electrons, and dxy + dx²−y² − (dxz + dyz)/2 − dz² is +0.01, with z along the axis of Vzz. These counts move charge from anions to cations, so they compare only between sites with like neighbours, and to about 0.03 electron. A positive imbalance makes Vzz more positive, but uneven p orbitals, which aren't counted, often outweigh it.", "The gradient at Ir is less sure than the known error says.", "At Cu and Zn, a coarser mesh of k-points may change the gradient by up to a quarter, or by 0.04 × 10²¹ V/m² where it is small."]}, "run_times": {"this_property": ["r²SCAN single point with electric field gradients (4 atoms, 18,900 k-points): 41 s on 4 vCPUs (Intel Xeon).", "r²SCAN single point with electric field gradients on a coarser k-mesh as a check (4 atoms, 7,200 k-points): 31 s on 4 vCPUs (Intel Xeon).", "r²SCAN single point (4 atoms, 3,888 k-points): 15 s on 4 vCPUs (AMD EPYC).", "Together these used 5.8 vCPU-minutes."]}}